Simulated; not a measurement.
{"material": "amorphous Si₈₃N₁₇ at 2.444 g/cm³", "family": "covalent amorphous films", "design": {"base": "Si", "second": "N", "second_percent": 17, "third": null, "third_percent": 0, "fourth": null, "fourth_percent": 0, "packing": 99}, "nominal_atomic_percent": {"N": 17.0, "Si": 83.0}, "method": "One cell of this glass, which learned potentials quenched from the melt and DFT then relaxed. One cell's values scatter about the glass's. Springs hindered gas molecules from forming while it was hot, and where there is Si they also hinder any O from bonding to C or H. The density is an input. So fast a quench leaves far more dangling bonds than a real film has, and the composition may really crystallise or unmix. VASP then calculated the cells in r²SCAN+rVV10 at one k-point, without spin. A cell counts as relaxed if no force is over 0.15 eV/Å. A learned potential proposes how the ions follow a strain or a field, and directions in which it slides are pinned. That can leave one cell's modulus a fifth too high. The moduli are Voigt's averages, an upper bound. Neighbours are counted within 0.4 Å of the sum of their covalent radii but not across four-membered rings, and their means are over the atoms other than hydrogen. The mean bond length averages each kind of bond's median, and leaves out bonds to hydrogen. The formation energy is from the elements' crystals and molecules, whose runs had their own cutoff and k-meshes, with no correction. The electrons' responses are plain r²SCAN's. The spectrum is of independent electrons on a finer mesh, with the empty bands raised by HSE06's shift. The index is at 633 nm, from ε∞ in a finite field, with that spectrum's dispersion. A defect's absorption can pull a cell's index below √ε∞.", "check_against_measurements": {"summary": "Against measurements on deposited films, at their measured densities, this method's mean error, and its root-mean-square error in a change, were: Young's modulus 15% high and 31% (9 cases, and 4 with no value); index 31% high and 76% (10 cases, and 7 with no value); dielectric constant κ 4% low and 23% (13 cases, and 1 with no value). Over amorphous materials of all sorts, they were 1% high and 2% for 50 bond lengths, and 1% high and 13% for 53 coordination numbers. The index did no better than predicting no change. No formation energy or thermal conductivity was compared.", "properties": {"Young's modulus": {"bar": "missed, with an error in a change of 31%, against a bar of 22% and 143% for predicting no change", "least_change_taken_as_resolved": "37%"}, "dielectric constant κ": {"bar": "missed, with an error in a change of 23%, against a bar of 15% and 40% for predicting no change", "least_change_taken_as_resolved": "27%"}, "mean bond length": {"bar": "missed, with an error in a change of 2.7% among films, against a bar of 2% and 22% for predicting no change", "least_change_taken_as_resolved": "4%"}, "mean coordination number": {"bar": "missed, with an error in a change of 13% (15% among films), against a bar of 10% and 69% for predicting no change", "least_change_taken_as_resolved": "17%"}}, "failed": {"refractive index": "an error in a change of 76%, against a bar of 3.5% and 18% for predicting no change"}}, "atoms_in_the_cell": {"N": 16, "Si": 81}, "density_g_per_cm3": 2.444, "youngs_modulus_gpa": 128.546, "mean_coordination": 3.814, "mean_bond_length_angstrom": 2.198, "formation_energy_ev_per_atom": -0.033, "pressure_gpa": 0.829, "bulk_modulus_gpa": 89.303, "shear_modulus_gpa": 51.007, "failures": [], "structure_from_the_learned_potential": {"cubic_cell_side_angstrom": 11.93, "positions_angstrom": {"N": [[7.14, 9.551, 10.174], [4.971, 7.95, 9.492], [3.594, 3.963, 1.261], [7.587, 11.767, 8.399], [10.06, 1.999, 11.382], [5.525, 11.873, 4.391], [6.3, 7.695, 0.14], [9.777, 0.155, 1.389], [4.147, 2.473, 3.559], [9.099, 11.477, 10.767], [7.108, 2.368, 3.911], [4.064, 9.306, 11.859], [8.631, 9.435, 0.661], [9.362, 9.948, 8.414], [3.964, 6.377, 11.492], [9.628, 2.88, 2.311]], "Si": [[8.957, 6.64, 10.857], [11.787, 6.252, 7.821], [0.062, 9.82, 1.041], [10.534, 1.146, 7.971], [4.264, 2.452, 1.824], [9.323, 0.183, 5.503], [1.319, 7.857, 1.446], [10.919, 3.606, 3.383], [6.463, 11.751, 1.017], [5.009, 10.948, 5.816], [6.747, 6.845, 6.3], [6.258, 10.764, 3.203], [0.775, 3.528, 9.444], [1.105, 4.776, 3.191], [2.402, 1.961, 9.768], [10.577, 3.357, 8.692], [7.707, 4.81, 10.208], [4.426, 6.334, 6.331], [10.333, 1.8, 1.144], [2.02, 0.737, 7.793], [5.497, 1.753, 4.446], [3.169, 0.41, 1.113], [11.791, 8.45, 4.691], [7.714, 5.258, 7.88], [0.121, 8.38, 7.005], [9.846, 8.633, 1.631], [8.275, 10.674, 9.557], [1.967, 10.701, 2.264], [9.953, 5.02, 7.26], [5.861, 3.739, 11.136], [7.197, 3.066, 7.206], [5.082, 8.475, 3.016], [8.26, 2.402, 5.255], [2.702, 3.235, 4.283], [6.102, 6.796, 1.651], [5.812, 9.375, 8.996], [1.204, 10.358, 4.451], [8.351, 6.344, 4.565], [11.016, 7.214, 9.877], [10.912, 9.34, 8.828], [8.615, 11.184, 0.455], [5.045, 2.532, 6.705], [3.72, 7.22, 8.47], [1.853, 3.99, 1.169], [10.363, 11.087, 2.659], [3.421, 4.179, 6.328], [1.455, 0.833, 11.584], [0.238, 10.77, 10.7], [1.293, 4.355, 7.351], [3.525, 7.677, 4.614], [8.503, 10.454, 3.963], [10.485, 0.564, 10.382], [11.896, 6.602, 0.033], [2.073, 10.709, 9.139], [8.401, 10.731, 7.15], [3.053, 9.696, 5.686], [9.013, 2.864, 10.281], [3.36, 8.965, 1.495], [7.857, 3.142, 2.488], [11.472, 0.015, 4.514], [9.53, 8.348, 4.002], [9.796, 6.336, 1.069], [2.262, 8.901, 7.72], [4.328, 0.52, 7.492], [4.182, 3.52, 9.522], [4.805, 7.85, 11.209], [0.562, 2.043, 4.214], [1.409, 7.039, 3.654], [8.237, 1.471, 8.53], [4.599, 10.994, 11.748], [0.427, 2.144, 6.663], [4.383, 11.211, 9.445], [0.715, 1.949, 1.553], [6.406, 2.192, 0.901], [7.688, 8.479, 11.437], [9.595, 4.388, 5.093], [7.954, 5.571, 2.414], [6.565, 9.278, 6.735], [3.154, 5.61, 10.119], [4.674, 5.184, 0.619], [1.192, 4.934, 11.129]]}}, "structure_relaxed_by_dft": {"cubic_cell_side_angstrom": 11.93, "positions_angstrom": {"N": [[7.15, 9.514, 10.174], [4.985, 7.928, 9.506], [3.571, 3.962, 1.244], [7.556, 11.737, 8.409], [9.933, 1.977, 11.376], [5.543, 11.872, 4.416], [6.306, 7.69, 0.165], [9.814, 0.186, 1.424], [4.158, 2.494, 3.541], [9.091, 11.425, 10.803], [7.079, 2.399, 3.908], [4.101, 9.314, 11.885], [8.638, 9.413, 0.684], [9.345, 9.943, 8.391], [3.953, 6.384, 11.517], [9.61, 2.919, 2.318]], "Si": [[8.966, 6.622, 10.86], [11.809, 6.185, 7.799], [0.069, 9.86, 1.123], [10.495, 1.039, 8.078], [4.245, 2.456, 1.81], [9.253, 0.188, 5.442], [1.351, 7.886, 1.392], [10.952, 3.621, 3.382], [6.502, 11.779, 1.016], [5.007, 10.946, 5.84], [6.732, 6.827, 6.273], [6.278, 10.794, 3.197], [0.743, 3.529, 9.407], [1.081, 4.863, 3.15], [2.414, 2.018, 9.8], [10.549, 3.282, 8.681], [7.685, 4.835, 10.188], [4.4, 6.312, 6.309], [10.278, 1.848, 1.12], [2.022, 0.675, 7.911], [5.482, 1.76, 4.454], [3.24, 0.369, 1.163], [11.824, 8.507, 4.708], [7.695, 5.255, 7.858], [0.155, 8.318, 6.998], [9.853, 8.592, 1.644], [8.267, 10.652, 9.575], [2.012, 10.702, 2.341], [9.946, 4.971, 7.271], [5.865, 3.774, 11.136], [7.156, 3.063, 7.194], [5.118, 8.503, 3.053], [8.229, 2.41, 5.25], [2.658, 3.203, 4.251], [6.102, 6.812, 1.686], [5.821, 9.357, 9.004], [1.167, 10.468, 4.518], [8.382, 6.328, 4.559], [11.005, 7.204, 9.871], [10.89, 9.309, 8.77], [8.639, 11.173, 0.515], [5.002, 2.522, 6.699], [3.738, 7.201, 8.468], [1.827, 4.113, 1.115], [10.508, 11.195, 2.732], [3.372, 4.146, 6.299], [1.571, 0.803, 11.597], [0.275, 10.827, 10.797], [1.186, 4.199, 7.227], [3.527, 7.726, 4.62], [8.558, 10.475, 3.887], [10.444, 0.532, 10.424], [11.882, 6.626, 0.032], [2.09, 10.658, 9.214], [8.376, 10.731, 7.135], [3.03, 9.734, 5.712], [8.952, 2.869, 10.248], [3.391, 8.968, 1.527], [7.831, 3.172, 2.492], [11.567, 0.274, 4.787], [9.568, 8.359, 4.017], [9.8, 6.31, 1.063], [2.28, 8.888, 7.752], [4.326, 0.507, 7.528], [4.188, 3.554, 9.506], [4.812, 7.847, 11.228], [0.699, 1.963, 3.676], [1.43, 7.12, 3.614], [8.182, 1.451, 8.517], [4.653, 10.995, 11.771], [0.341, 1.776, 6.694], [4.399, 11.182, 9.469], [0.645, 2.088, 1.326], [6.402, 2.214, 0.883], [7.7, 8.455, 11.453], [9.627, 4.346, 5.106], [7.95, 5.572, 2.404], [6.557, 9.262, 6.73], [3.161, 5.637, 10.119], [4.681, 5.188, 0.638], [1.177, 4.996, 11.044]]}}, "run_times": ["melt and quenches on learned NEPs in LAMMPS, and an anneal on PET-MAD-S 1.6, 6 runs (97 to 104 atoms): 4,519 to 6,346 s each on 4 vCPUs (AMD EPYC, Intel Xeon).", "r²SCAN+rVV10 relaxation in VASP, 6 runs (97 to 104 atoms): 559 to 1,216 s each on 16 vCPUs (AMD EPYC).", "r²SCAN response to a field in VASP, 3 runs (97 to 104 atoms): 2,479 to 4,710 s each on 16 vCPUs (AMD EPYC).", "r²SCAN+rVV10 force constants in VASP, 3 runs (97 to 104 atoms): 716 to 1,549 s each on 16 vCPUs (AMD EPYC).", "r²SCAN+rVV10 elastic constants in VASP, 6 runs (97 to 104 atoms): 712 to 1,656 s each on 16 vCPUs (AMD EPYC, Intel Xeon).", "HSE06 levels in VASP, 4 runs (97 to 104 atoms): 109 to 160 s each on 16 vCPUs (AMD EPYC).", "r²SCAN optical spectrum in VASP, 4 runs (97 to 104 atoms): 328 to 920 s each on 16 vCPUs (AMD EPYC, Intel Xeon).", "r²SCAN response to a field in VASP, with no result: 44 s on 16 vCPUs (Intel Xeon)."]}